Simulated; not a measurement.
{"formula": "ZnCN2", "space_group": "I-42d", "property": "relaxed structure and formation energy", "method": {"name": "r²SCAN", "program": "dft", "known_error": "On compounds other than oxides and halides in our tests, it missed measured formation enthalpies by 0.06 eV per atom and volumes by 1.6% on average. Its competing phases and elements may have used one too. Put on one zero, their energies agreed within 0.13 meV per atom in nine of ten, but about one magnetic run in fifty ended in another state."}, "notes": ["A learned potential took the relaxation's first steps, and DFT finished it. No distortion of lower symmetry was looked for, except any that an order of spins or orbitals brings, so the crystal may be unstable against one.", "The hull is built from a list of measured and predicted phases of these elements, in the same method. Most of those were relaxed by a learned potential and then loosely by DFT, which in a few left the potential's cell as it was.", "The formation energy is relative to hcp Zn, graphite and N₂ molecules.", "The gap in r²SCAN is typically 20 to 30% too narrow, by our tests."], "caution": "Some of these results are doubtful; see the notes after them.", "structure": {"cell": {"a": 8.786, "c": 5.411}, "sites": [["Zn", "8d", 0.0464, 0.25, 0.125], ["C", "8d", 0.5685, 0.25, 0.125], ["N", "16e", 0.0723, 0.6912, 0.4202]], "relaxed_in": "r²SCAN", "before_relaxation": {"source": "a measured one from the Crystallography Open Database", "space_group": "I-42d", "cell": {"a": 8.805, "c": 5.433}, "sites": [["Zn", "8d", 0.0469, 0.25, 0.125], ["C", "8d", 0.5675, 0.25, 0.125], ["N", "16e", 0.072, 0.6916, 0.4205]]}}, "values": {"formation_energy_eV_per_atom": -0.149, "energy_above_hull_meV_per_atom": 0, "cohesive_energy_eV_per_atom": 4.81, "band_gap_eV": 3.86, "gap_is_direct": false, "least_direct_gap_eV": 4.26, "density_g_per_cm3": 3.35, "volume_Å3_per_atom": 13.05, "magnetic_order": "none", "dimensions_of_bonding": 3, "is_polar": false, "nearest_neighbours_Å": {"C–N": 1.22, "Zn–N": 1.98}, "neighbours": {"Zn": "4 N (2 at 1.98 and 2 at 2.03 Å) [ZnN₄ tetrahedron, angles 102 to 116°]", "C": "2 N at 1.22 Å (177° apart)", "N": "1 C at 1.22 Å and 2 Zn at 1.98 and 2.03 Å"}, "shortest_distances_of_other_pairs_Å": {"Zn–Zn": 3.44}, "lowest_mixture_of_other_formulas": [{"formula": "Zn3N2", "space_group": "Ia-3", "share_of_atoms": 0.417, "formation_energy_eV_per_atom": -0.029, "structure_is_from": "the Materials Project"}, {"formula": "N2", "space_group": "Pa-3", "share_of_atoms": 0.333, "formation_energy_eV_per_atom": -0.016, "structure_is_from": "the Materials Project"}, {"formula": "C", "share_of_atoms": 0.25}], "energy_above_that_mixture_meV_per_atom": -131}, "measured": ["Measured at an unlisted temperature: a = 8.805 Å and c = 5.433 Å (Becker and Jansen, Acta Crystallographica C, 2001; COD 2011885). The relaxed volume is 0.8% smaller. In the measured cell, the relaxed fractional coordinates put every atom within 0.01 Å of its measured place.", "Measured: band gap 4.32 eV (indirect gap).", "Measured: volume 13.16 Å³/atom (293 K, diffraction)."], "notes_on_the_results": {"notes": ["Through its 4 N, Zn shares corners with 4 Zn (Zn–N–Zn 118°). That count leaves out C.", "Learned potentials relaxed some other structures of this formula and put them higher, and DFT didn't calculate them, so one may still be lower. The nearest is in space group R-3m, and is estimated to lie about 50 meV per atom higher.", "The relaxed crystal is itself among the listed phases, one from the Materials Project, and the Materials Project or the COD lists a sample in its space group.", "No moments survive from a start with parallel spins.", "The band gap is indirect, from the zone-boundary point k = (0.5, 0, 0.5) to Γ. The least direct gap lies at a point near k = (0, 0, 0.1). Here k is in the reciprocal axes of the conventional cell."]}, "run_times": {"relaxation_and_ground_state": ["r²SCAN single point (16 atoms, 45 k-points, spin-polarised): 12 s on 4 vCPUs (Intel Xeon 6975P-C).", "r²SCAN single point (16 atoms, 180 k-points): 3 s on one H100 GPU.", "r²SCAN relaxation (16 atoms, 45 k-points, 6 steps): 4 s on 16 vCPUs (AMD EPYC).", "r²SCAN single point with band energies, 4 runs (16 atoms, 45 k-points): from 6 s (bands at 12 k-points) to 11 s (bands at 37 k-points) on 4 vCPUs (AMD EPYC), summing to 33 s.", "Together these used 4.1 vCPU-minutes and 3 s of an H100."]}}